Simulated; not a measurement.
{"fragment": "AlCl3F", "formula": "AlCl3F", "covered_by": "F*, 12 in the cell, or 8.6 a nm²", "face": "Al₃Ta(110)", "about": "Part of a network of reactions for the thermal atomic layer deposition of Al3Ta on itself. The slab was cut from the crystal at rev-vdW-DF2's lattice (a = 3.846, c = 8.550 Å), and is 8.1 Å thick, with its lowest 57% of atoms held and Al outermost. In rev-vdW-DF2 it had the lowest surface energy of 23 endings of 9 low-index faces that aren't polar, each in its smallest cell, at chemical potentials midway between those of the film's equilibria with its two neighbouring solids. In rev-vdW-DF2's tests of this slab with Cl, CO and an adatom, a finer k-mesh than the energies' moved an energy of adsorption by up to 0.01 eV (0.7%), a wider cell (where the site was the same) by 0.01 eV (0.6%), and more held layers by 0.04 eV (2.3%), where the percentages are of those energies' mean size.", "method": "Plane-wave PAW DFT in our DFT code. rev-vdW-DF2 made the structures and vibrations, from starts that learned potentials proposed, and r²SCAN+rVV10, optB88-vdW and RPBE are single points on those structures. optB88-vdW is close kin to rev-vdW-DF2, so their agreement shows little. RPBE has no dispersion, so it binds large fragments too weakly, to the slab and to each other. A star marks what is adsorbed. Energies are electronic, with no zero-point energy unless they say so. PET-MAD ran with D3 dispersion. The slab is Al66Ta18, with its lowest 48 atoms held, in a cell of 1.40 nm² by 27.5 Å, with a dipole correction. Its k-mesh is 2×2 shifted for structures and 3×3 for energies, which are extrapolated from a Gaussian smearing of 0.2 eV. Each energy had a search for lower electronic states. rev-vdW-DF2's also tested for a magnet, and the other methods have spin only where it found one. In a bond or a structure the slab's atoms are marked (s) and the layer's (l), and z is from the slab's highest atom under the layer alone. Atoms count as bonded within 1.22 times the sum of their covalent radii plus 0.1 Å, and hollows of different stacking aren't told apart. Wavenumbers are with the slab held still, so by the reduced mass the stretch of a bond to one of its atoms is too low, by up to about half where that atom is much the lighter. The layer is held still too, so the stretch of a heavy atom's bond to one of its light atoms can be several times too low. The layer's copies are spectators, and whatever the equation names is added to them. Every structure has that same count, which stay whole on the slab but are arranged anew, and its energy is taken against the layer alone, as its own search arranged it, which needn't be the lowest way. What is added can squeeze the spectators into the rest of a small cell, which can cost more than on a wide face at this coverage. Only a metal atom that is added, bare or in a complex, may bond to spectators, and not if one of its ligands is their like. Any other bond to one counts as another species, and so as another step. Whether such a layer would form, or last at a process's temperature, isn't tested here.", "the_layer_alone_in_rev-vdW-DF2": {"copies_by_their_bonds": {"F to 2 Al": 12}}, "known_errors": ["Against 9 binding energies of H, O and small molecules on Ru, Rh and Ir, derived from measurements, the mean absolute error was 0.33 eV (29% of the mean size) in rev-vdW-DF2, 0.49 (43%) in r²SCAN+rVV10, 0.33 (29%) in optB88-vdW and 0.29 (25%) in RPBE. In rev-vdW-DF2, all of them were too strong. RPBE's error is mostly that of NH₃ and two alkanes, which it binds too weakly or not at all. In rev-vdW-DF2, 7 differences between them of over 0.2 eV (0.61 on average) were 25% off, and 100% had the right sign. So rev-vdW-DF2 missed our pass mark (0.2 eV and 25%, with differences under 50% off and 85% right in sign). Trends between faces are barely tested. No measured case had a halogen, a precursor or a large ligand, or was on Mo or a compound.", "In all 26 whole reactions that were checked against tabulated enthalpies (of metal halides, carbonyls and RuO₄), all four methods put the way from the gaseous precursor to the film too far uphill, by a mean 1.6 to 1.9 eV a molecule (47% to 57% of the mean size). Their spread doesn't show this error, and how it's shared among the steps is unknown.", "That check is of clean faces. Among spectators only two values were checked, water's binding among O on Ru and CO's barrier to burning among O on Rh (with 0.44 of a layer, against the measured 0.5), and the mean absolute error was 0.18 eV (20% of the mean size) in rev-vdW-DF2, 0.33 (37%) in r²SCAN+rVV10, 0.18 (21%) in optB88-vdW and 0.27 (30%) in RPBE. These are too few for a pass.", "A lower arrangement may exist. A fragment that is no step's reactant has seldom had such a start.", "Of 161 random states and tops on covered faces, a search twice as long from another seed found one lower by over 0.1 eV for 29 (18%), by 1.12 eV at most, and only a higher one for 25. It found one for 1 of the 2 that had none.", "In 14 random cases with no spin in the narrower cells, VASP's r²SCAN+rVV10 gave the saddles' heights over their two ends within 0.008 eV of this program's on average (1.0% of their mean size), and 0.04 eV at worst."], "search": "The learned potential PET-MAD relaxed 68 starts, and then 72 changes to the lowest. Some were set aside, as it broke up (12 starts). Another learned potential relaxed the lowest again. DFT relaxed 5 of the proposed structures.", "reaction": "Al(solid) + 3 HCl(g) + HF(g) → AlCl3F* + 2 H2(g)", "its_energy_eV": {"covered": {"rev-vdW-DF2": -6.56, "r²SCAN+rVV10": -7.02, "optB88-vdW": -7.25, "RPBE": -5.4, "range": "1.85 eV, 28% of their mean size (0.69 eV without RPBE)", "signs": "agree"}, "clean": {"rev-vdW-DF2": -7.16, "r²SCAN+rVV10": -7.5, "optB88-vdW": -7.52, "RPBE": -5.8}}, "rise_from_the_clean_face_eV": {"rev-vdW-DF2": 0.6, "r²SCAN+rVV10": 0.48, "optB88-vdW": 0.27, "RPBE": 0.39, "range": "0.33 eV, 76% of their mean size (0.33 eV without RPBE)", "signs": "agree"}, "in_rev-vdW-DF2": {"bonded": "Cl to 1 Al; F to 1 Al", "bonded_on_the_clean_face": "Al to 4 Al and 1 Ta; Cl to 1 Al (×3); F to 1 Al", "bonds_to_the_slab_Å": {"Cl3–Al(s)": [2.37], "F5–Al(s)": [1.83]}, "own_bonds_Å": {"Al1–Cl2": 2.09, "Al1–Cl3": 2.26, "Al1–Cl4": 2.09, "Al1–F5": 1.79}, "bader_charge_e": -0.88, "bader_charges_e": {"Al1": 2.43, "Cl2": -0.79, "Cl3": -0.82, "Cl4": -0.79, "F5": -0.92}, "work_function_eV": {"the_layer_alone": 5.18, "with_it": 5.5}, "to_the_nearest_spectators_Å": ["F5–F(l) 2.69", "Cl3–F(l) 3.04", "Cl3–F(l) 3.11"], "structure_Å": "Al1 0.00 0.00 3.84; Cl2 0.21 1.96 4.54; Cl3 -2.06 -0.23 2.93; Cl4 0.37 -1.68 5.01; F5 1.04 -0.11 2.38; Al(s) -2.12 0.69 0.75; Al(s) 1.24 0.67 0.73; F(l) 2.31 2.02 1.33; F(l) -3.18 2.09 1.30; F(l) -0.42 -2.24 1.21"}, "notes": ["AlCl3F* is bound differently on the clean face (Al to 4 Al and 1 Ta; Cl to 1 Al (×3); F to 1 Al), so the two faces' values are of unlike states."], "doubts": ["Some of these results are doubtful; see the notes after them."], "notes_on_the_results": {"doubts": ["AlCl3F*, with the layer, moves an atom of the slab by about 1.5 Å, so it doesn't simply lie on the face as that was cut.", "In rev-vdW-DF2 1 of 5 starts of AlCl3F* didn't stay as they were. The lowest of those moved an atom of the surface by 1.9 Å, 0.40 eV above the given state."]}, "run_times": ["a search for a fragment's layers with the learned potential PET-MAD (114 atoms): 6,255 s on 16 vCPUs (AMD EPYC).", "anneals by molecular dynamics, and relaxations with a learned potential, and not DFT (96 atoms): 105 s on one shared H100.", "relaxations with a learned potential, and not DFT, 2 runs (96 to 101 atoms): 2 s each on one shared H100.", "rev-vdW-DF2 relaxation of a slab in our DFT code, 10 runs (96 to 101 atoms): 53 to 300 s each on 16 vCPUs (AMD EPYC, Intel Xeon).", "rev-vdW-DF2 single point on a slab in our DFT code, with a search for lower electronic states, 4 runs (96 to 101 atoms): 27 to 355 s each on 16 vCPUs (AMD EPYC, Intel Xeon).", "a search for a fragment's poses with the learned potential PET-MAD (89 atoms): 430 s on 16 vCPUs (AMD EPYC).", "a search for a fragment's poses among spectators with the learned potential PET-MAD (101 atoms): 751 s on 16 vCPUs (Intel Xeon).", "r²SCAN+rVV10 single point on a slab in our DFT code, with a search for lower electronic states, 2 runs (96 to 101 atoms): 348 to 690 s each on 16 vCPUs (Intel Xeon).", "optB88-vdW single point on a slab in our DFT code, with a search for lower electronic states, 2 runs (96 to 101 atoms): 69 to 120 s each on 16 vCPUs (AMD EPYC, Intel Xeon).", "RPBE single point on a slab in our DFT code, with a search for lower electronic states, 2 runs (96 to 101 atoms): 47 to 79 s each on 16 vCPUs (AMD EPYC, Intel Xeon).", "rev-vdW-DF2 force constants of an adsorbate by finite differences in our DFT code (101 atoms): 987 s on 16 vCPUs (Intel Xeon)."]}